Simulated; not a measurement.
{"formula": "Y7CoI12", "space_group": "R-3", "property": "infrared spectrum", "method": {"name": "r²SCAN+rVV10, from the harmonic vibrations at Γ and the Born charges, with the response to a field in r²SCAN", "program": "dft", "known_error": "In our tests of r²SCAN on 200 measured infrared and Raman lines of 41 crystals, half of the frequencies were within 1.6% and nine in ten within 7%, soft ones worst, but no intensity was compared with a measurement."}, "notes": ["By symmetry, the optical modes are 9Ag + 9Eg, seen in Raman spectra alone; and 10Au + 10Eu, seen in infrared spectra alone.", "Only a few kinds of bond are examined in naming a mode's motion, so it may also stretch others.", "The lines are at their harmonic, transverse frequencies. Stability away from Γ wasn't calculated. Intensities are areas, averaged over directions and for a mole of the formula as it's written. A relative one has the largest as 100, and is null where symmetry forbids the line. Brackets give the direction of the field that is absorbed. Only the main shares of the kinetic energy are given.", "The values leave out spin–orbit coupling."], "caution": "The crystal's structure or ground state is in some doubt; see the notes after the results.", "values": {"infrared_active_lines": 20, "strongest_line_cm-1": 257, "its_intensity_km_per_mol": 930, "total_intensity_km_per_mol": 3162, "highest_polar_longitudinal_frequency_cm-1": 269, "lines": [{"frequency_cm-1": 37, "symmetry": "Ag", "relative_intensity": null, "raman_active": true, "kinetic_energy": "I 100%"}, {"frequency_cm-1": 43, "symmetry": "Eu (⊥ c)", "relative_intensity": 1, "raman_active": false, "kinetic_energy": "I 91%"}, {"frequency_cm-1": 45, "symmetry": "Eg", "relative_intensity": null, "raman_active": true, "kinetic_energy": "I 99%"}, {"frequency_cm-1": 48, "symmetry": "Eu (⊥ c)", "relative_intensity": 0, "raman_active": false, "kinetic_energy": "I 70%, Y 28%"}, {"frequency_cm-1": 48, "symmetry": "Au (∥ c)", "relative_intensity": 1, "raman_active": false, "kinetic_energy": "I 93%"}, {"frequency_cm-1": 51, "symmetry": "Au (∥ c)", "relative_intensity": 1, "raman_active": false, "kinetic_energy": "I 72%, Y 27%"}, {"frequency_cm-1": 52, "symmetry": "Ag", "relative_intensity": null, "raman_active": true, "kinetic_energy": "I 77%, Y 23%"}, {"frequency_cm-1": 57, "symmetry": "Eg", "relative_intensity": null, "raman_active": true, "kinetic_energy": "I 78%, Y 22%"}, {"frequency_cm-1": 61, "symmetry": "Au (∥ c)", "relative_intensity": 0, "raman_active": false, "kinetic_energy": "I 87%"}, {"frequency_cm-1": 65, "symmetry": "Eu (⊥ c)", "relative_intensity": 0, "raman_active": false, "kinetic_energy": "I 87%"}, {"frequency_cm-1": 69, "symmetry": "Ag", "relative_intensity": null, "raman_active": true, "kinetic_energy": "I 93%"}, {"frequency_cm-1": 73, "symmetry": "Eg", "relative_intensity": null, "raman_active": true, "kinetic_energy": "I 89%"}, {"frequency_cm-1": 77, "symmetry": "Ag", "relative_intensity": null, "raman_active": true, "kinetic_energy": "I 90%"}, {"frequency_cm-1": 80, "symmetry": "Eu (⊥ c)", "relative_intensity": 6, "raman_active": false, "kinetic_energy": "I 90%"}, {"frequency_cm-1": 82, "symmetry": "Au (∥ c)", "relative_intensity": 0, "raman_active": false, "kinetic_energy": "I 98%"}, {"frequency_cm-1": 85, "symmetry": "Eg", "relative_intensity": null, "raman_active": true, "kinetic_energy": "I 97%"}, {"frequency_cm-1": 88, "symmetry": "Au (∥ c)", "relative_intensity": 0, "raman_active": false, "kinetic_energy": "I 91%"}, {"frequency_cm-1": 88, "symmetry": "Eu (⊥ c)", "relative_intensity": 0, "raman_active": false, "kinetic_energy": "I 92%"}, {"frequency_cm-1": 94, "symmetry": "Eg", "relative_intensity": null, "raman_active": true, "kinetic_energy": "I 95%"}, {"frequency_cm-1": 101, "symmetry": "Ag", "relative_intensity": null, "raman_active": true, "kinetic_energy": "I 98%"}, {"frequency_cm-1": 104, "symmetry": "Eg", "relative_intensity": null, "raman_active": true, "kinetic_energy": "I 99%"}, {"frequency_cm-1": 112, "symmetry": "Ag", "relative_intensity": null, "raman_active": true, "kinetic_energy": "I 100%"}, {"frequency_cm-1": 113, "symmetry": "Au (∥ c)", "relative_intensity": 44, "raman_active": false, "kinetic_energy": "Y 51%, I 42%", "motion": "stretches Y–I"}, {"frequency_cm-1": 121, "symmetry": "Eu (⊥ c)", "relative_intensity": 59, "raman_active": false, "kinetic_energy": "I 53%, Y 42%", "motion": "stretches Y–I"}, {"frequency_cm-1": 123, "symmetry": "Ag", "relative_intensity": null, "raman_active": true, "kinetic_energy": "Y 72%, I 28%", "motion": "stretches Y–I"}, {"frequency_cm-1": 125, "symmetry": "Eg", "relative_intensity": null, "raman_active": true, "kinetic_energy": "Y 74%, I 26%", "motion": "stretches Y–I"}, {"frequency_cm-1": 137, "symmetry": "Eg", "relative_intensity": null, "raman_active": true, "kinetic_energy": "Y 96%", "motion": "stretches Y–I"}, {"frequency_cm-1": 141, "symmetry": "Eu (⊥ c)", "relative_intensity": 13, "raman_active": false, "kinetic_energy": "Y 78%, I 21%", "motion": "stretches Y–I"}, {"frequency_cm-1": 150, "symmetry": "Au (∥ c)", "relative_intensity": 48, "raman_active": false, "kinetic_energy": "Y 77%, I 21%", "motion": "stretches Y–I"}, {"frequency_cm-1": 156, "symmetry": "Au (∥ c)", "relative_intensity": 0, "raman_active": false, "kinetic_energy": "Y 83%, I 16%", "motion": "stretches Y–I"}, {"frequency_cm-1": 168, "symmetry": "Ag", "relative_intensity": null, "raman_active": true, "kinetic_energy": "Y 87%", "motion": "stretches Y–I"}, {"frequency_cm-1": 169, "symmetry": "Eu (⊥ c)", "relative_intensity": 12, "raman_active": false, "kinetic_energy": "Y 84%", "motion": "stretches Y–I"}, {"frequency_cm-1": 170, "symmetry": "Eg", "relative_intensity": null, "raman_active": true, "kinetic_energy": "Y 88%", "motion": "stretches Y–I"}, {"frequency_cm-1": 171, "symmetry": "Au (∥ c)", "relative_intensity": 7, "raman_active": false, "kinetic_energy": "Y 89%", "motion": "stretches Y–I"}, {"frequency_cm-1": 174, "symmetry": "Eu (⊥ c)", "relative_intensity": 9, "raman_active": false, "kinetic_energy": "Y 87%", "motion": "stretches Y–I"}, {"frequency_cm-1": 195, "symmetry": "Ag", "relative_intensity": null, "raman_active": true, "kinetic_energy": "Y 98%"}, {"frequency_cm-1": 257, "symmetry": "Eu (⊥ c)", "relative_intensity": 100, "raman_active": false, "kinetic_energy": "Co 85%"}, {"frequency_cm-1": 262, "symmetry": "Au (∥ c)", "relative_intensity": 37, "raman_active": false, "kinetic_energy": "Co 83%, Y 16%"}]}, "structure": {"cell": {"a": 15.338, "c": 10.704}, "sites": [["Y", "3a", 0, 0, 0], ["Y", "18f", 0.043, 0.1562, 0.3629], ["Co", "3b", 0, 0, 0.5], ["I", "18f", 0.0159, 0.5872, 0.1594], ["I", "18f", 0.0509, 0.1818, 0.8392]], "relaxed_in": "r²SCAN+rVV10", "starting_structure": "a calculated one from the Materials Cloud three-dimensional crystals database, as copied in the data set Massive Atomic Diversity"}, "ground_state": {"method": "r²SCAN+rVV10", "program": "dft", "energy_above_hull_meV_per_atom": 0, "magnetic_order": "none"}, "notes_on_the_results": {"notes": ["The Born charges, as means over directions and each element's atoms, are 2.67 for Y, −3.80 for Co and −1.24 for I. A line's dipole needn't follow from the mean Born charges, since their principal values run from 1.89 to 6.52 for Y and from −2.59 to −0.48 for I.", "The remaining notes are on the crystal's structure and ground state.", "The ground state's band edges weren't searched for again with spin–orbit coupling, so its gap with that may be too wide.", "In r²SCAN+rVV10, a gap as narrow as this crystal's is often half the real one, or less."]}, "run_times": {"this_property": ["r²SCAN+rVV10 finite-difference Γ-point phonons with their ground state (20 atoms, 4×4×4 k-mesh): 10 min on 16 vCPUs (AMD EPYC).", "r²SCAN DFPT permittivity and Born charges with their ground state (20 atoms, 4×4×4 k-mesh, further k-points of its own for the field's response): 2.5 min on 16 vCPUs (AMD EPYC).", "Together these used 3.4 vCPU-hours."]}}